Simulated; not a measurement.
{"formula": "Cs3Ag2SrBr9", "space_group": "P-3m1", "property": "Bader charges", "method": {"name": "r²SCAN+rVV10, with Bader's analysis of the density", "program": "our DFT code", "known_error": "In our tests on over 100 crystals, our DFT code's and VASP's mean charges of an element differed by 0.01 e in the median, and by about 0.3 e at most, in perchlorates, where our DFT code's match a calculation with all the electrons."}, "notes": ["Sites are numbered by element in the order of the structure's list, and are given only where an element's atoms differ by 0.05 e or more.", "A Bader charge is not an oxidation state: in a salt it's usually smaller, and in an alloy it also counts how the atoms share the space.", "Our own script averages the atoms' charges, and gives any maximum of the density on a bond between two like atoms of a non-metal or metalloid to those atoms.", "Electrons between the atoms, as in an electride, count as an atom's unless the density has a maximum there."], "caution": "The crystal's structure or ground state is in some doubt; see the notes after the results.", "structure": {"cell": {"a": 7.813, "c": 9.681}, "sites": [["Cs", "1a", 0, 0, 0], ["Cs", "2d", "1/3", "2/3", 0.3304], ["Ag", "2d", "1/3", "2/3", 0.8492], ["Sr", "1b", 0, 0, 0.5], ["Br", "3e", 0.5, 0, 0], ["Br", "6i", 0.1733, 0.8267, 0.6823]], "relaxed_in": "r²SCAN+rVV10", "starting_structure": "a calculated one from the Alexandria database"}, "values": {"mean_charges_e": {"Cs": 0.87, "Ag": 0.68, "Sr": 1.54, "Br": -0.61}, "charges_of_unlike_sites_e": {"Br1": -0.48, "Br2": -0.68}, "mean_basin_volumes_Å3": {"Cs": 39.8, "Ag": 17.0, "Sr": 18.2, "Br": 37.8}}, "ground_state": {"method": "r²SCAN+rVV10", "program": "our DFT code", "energy_above_hull_meV_per_atom": 56, "magnetic_order": "none"}, "notes_on_the_results": {"notes": ["The remaining notes are on the crystal's structure and ground state.", "The ground state's Fermi level lies about 0.2 eV below a gap of about 3.2 eV, with 2 holes between them for every 15 atoms.", "By the formula's charges, there are holes on its Ag or its anions, which r²SCAN+rVV10 may spread too far. So the real crystal may have moments or a gap, as most other salts with such holes do in our calculations."]}, "run_times": {"this_property": ["Our DFT code, r²SCAN+rVV10 single point with Bader charges (15 atoms, 240 k-points): 17 s on 16 vCPUs (Intel Xeon)."]}}